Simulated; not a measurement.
{"formula": "Pd2AuIn", "space_group": "Pmma", "property": "orbital make-up of the electronic states", "method": {"name": "r²SCAN, with Löwdin's projections of the states", "program": "our DFT code", "known_error": "In our tests on 61 crystals, our DFT code and VASP agreed within 0.05 eV on a centre and 1 point on a share nine times in ten, but another choice of orbitals often changes a share by 10 to 60% of itself, and typically moves a centre by 0.1 eV, or by 0.3 for an early metal's d and 0.7 for a metal's p."}, "notes": ["Our DFT code projects the states on free atoms' orbitals, made orthogonal by Löwdin's method, and our own script averages over energy, so counts and shares are approximate.", "A shell's centre is the mean energy of the middle 80% of its filled states, over all its element's atoms, and its marks are the means around their 10% and 90% points. Its count includes its share of the bonds, so a formally empty shell has one too.", "Energies are from the Fermi level, and states are counted down to −12 eV, or −17 for In 5s and In 5p. A shell may have gaps between its marks, so its centre is a mean and needn't be a level. Weight in a distant band can pull a mark far out, and the centre too.", "Densities of states are of both spins, and are converged to about 5%, except beside narrow peaks and in dips. Those at the Fermi level are averaged over about 0.1 eV, so beside a steep edge they take in its tail.", "The rest of the states lies in shells that aren't named, such as most elements' outer s, or in no orbital, as between the atoms. Most metals' empty p shells aren't projected on, so their neighbours' counts and shares take in part of that weight.", "These states are calculated without spin–orbit coupling, which would split Au 5d and In 5p."], "structure": {"cell": {"a": 4.227, "b": 3.807, "c": 8.316}, "sites": [["Pd", "2e", 0.25, 0, 0.1167], ["Pd", "2e", 0.25, 0, 0.6262], ["Au", "2f", 0.25, 0.5, 0.3777], ["In", "2f", 0.25, 0.5, 0.8602]], "relaxed_in": "r²SCAN", "starting_structure": "a calculated one from the Alexandria database"}, "values": {"filled_shells": {"Pd 4d": {"electrons_per_atom": 9.4, "centre_eV": -2.87, "lower_mark_eV": -5.0, "upper_mark_eV": -1.4}, "Au 5d": {"electrons_per_atom": 9.7, "centre_eV": -4.41, "lower_mark_eV": -5.8, "upper_mark_eV": -2.0}, "In 5s": {"electrons_per_atom": 1.1, "centre_eV": -6.53, "lower_mark_eV": -8.8, "upper_mark_eV": -1.6}, "In 5p": {"electrons_per_atom": 2.1, "centre_eV": -4.07, "lower_mark_eV": -7.3, "upper_mark_eV": -0.9}}, "states_at_the_fermi_level_per_eV_per_atom": 0.25, "mean_states_per_eV_per_atom_in_ranges_from_the_fermi_level": {"−1.5 to 0 eV": 0.5, "−0.3 to 0 eV": 0.23, "0 to 0.3 eV": 0.27, "0 to 1.5 eV": 0.33}, "shares_at_the_fermi_level_percent": {"Pd 4d": 35, "In 5p": 29, "Au 5d": 9, "In 5s": 7, "the rest": 20}, "states_at_the_fermi_level_per_eV_per_atom_of_its_element": {"Pd 4d": 0.17, "Au 5d": 0.09, "In 5s": 0.064, "In 5p": 0.28}}, "ground_state": {"method": "r²SCAN", "program": "our DFT code", "energy_above_hull_meV_per_atom": 49, "magnetic_order": "none"}, "notes_on_the_results": {"notes": ["Within 1.5 eV of the Fermi level the density of states, per eV and atom and averaged over about 0.1 eV, is highest (1.42) at the lower end of that range. Within 1.5 eV of the Fermi level it is lowest (0.23) at −0.10 eV.", "The remaining notes are on the crystal's structure and ground state.", "The crystal lies 49 meV per atom above another structure of this formula, one from OQMD in space group P4/mmm."]}, "run_times": {"this_property": ["Our DFT code, r²SCAN single point with density of states (8 atoms, 405 k-points, 2,176-point k-mesh for the density of states): 45 s on 16 vCPUs (Intel Xeon)."]}}